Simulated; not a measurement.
{"formula": "BiInSe2", "space_group": "C2/m", "property": "orbital make-up of the electronic states", "method": {"name": "r²SCAN+rVV10, with Löwdin's projections of the states", "program": "our DFT code", "known_error": "In our tests on 61 crystals, our DFT code and VASP agreed within 0.05 eV on a centre and 1 point on a share nine times in ten, but another choice of orbitals often changes a share by 10 to 60% of itself, and typically moves a centre by 0.1 eV, or by 0.3 for an early metal's d and 0.7 for a metal's p."}, "notes": ["Our DFT code projects the states on free atoms' orbitals, made orthogonal by Löwdin's method, and our own script averages over energy, so counts and shares are approximate.", "A shell's centre is the mean energy of the middle 80% of its filled states, over all its element's atoms, and its marks are the means around their 10% and 90% points. Its count includes its share of the bonds, so a formally empty shell has one too.", "Energies are from the Fermi level, and states are counted down to −17 eV. A shell may have gaps between its marks, so its centre is a mean and needn't be a level. Weight in a distant band can pull a mark far out, and the centre too.", "Densities of states are of both spins, and are converged to about 5%, except beside narrow peaks and in dips. Those at the Fermi level are averaged over about 0.1 eV, so beside a steep edge they take in its tail.", "The rest of the states lies in shells that aren't named, such as most elements' outer s, or in no orbital, as between the atoms.", "These states are calculated without spin–orbit coupling, which would split Bi 6p, In 5p and Se 4p."], "values": {"filled_shells": {"Bi 6s": {"electrons_per_atom": 1.9, "centre_eV": -10.74, "lower_mark_eV": -13.0, "upper_mark_eV": -6.3}, "Bi 6p": {"electrons_per_atom": 2.8, "centre_eV": -2.7, "lower_mark_eV": null, "upper_mark_eV": -0.9}, "In 5s": {"electrons_per_atom": 1.0, "centre_eV": -6.34, "lower_mark_eV": -12.2, "upper_mark_eV": -4.0}, "In 5p": {"electrons_per_atom": 1.6, "centre_eV": null, "lower_mark_eV": null, "upper_mark_eV": -2.1}, "Se 4p": {"electrons_per_atom": 4.5, "centre_eV": -2.81, "lower_mark_eV": -5.6, "upper_mark_eV": -1.1}}, "states_at_the_fermi_level_per_eV_per_atom": 0.022, "mean_states_per_eV_per_atom_in_ranges_from_the_fermi_level": {"−1.5 to 0 eV": 0.47, "−0.3 to 0 eV": 0.059, "0 to 0.3 eV": 0.011, "0 to 1.5 eV": 0.19}, "shares_at_the_fermi_level_percent": {"Bi 6p": 64, "Se 4p": 28, "In 5s": 3, "In 5p": 1, "the rest": 4}, "states_at_the_fermi_level_per_eV_per_atom_of_its_element": {"Bi 6s": 0.0, "Bi 6p": 0.055, "In 5s": 0.003, "In 5p": 0.0, "Se 4p": 0.012}}, "structure": {"cell": {"a": 17.454, "b": 4.116, "c": 6.714, "beta": 90.51}, "sites": [["Bi", "4i", 0.247, 0, 0.6695], ["In", "2a", 0, 0, 0], ["In", "2d", 0, 0.5, 0.5], ["Se", "4i", 0.0865, 0, 0.6612], ["Se", "4i", 0.4141, 0, 0.8302]], "relaxed_in": "r²SCAN+rVV10", "starting_structure": "a calculated one from the Alexandria database"}, "ground_state": {"method": "r²SCAN+rVV10", "program": "our DFT code", "energy_above_hull_meV_per_atom": 42, "magnetic_order": "none"}, "notes_on_the_results": {"notes": ["Part of In 5p lies far down, among the s bands, which pull its lower mark down to −13.6 eV, and can pull its centre too, which comes out at −6.19 eV, so neither is given as a value.", "Part of Bi 6p lies far down, among the s bands, which pull its lower mark down to −7.4 eV, so that isn't given as a value.", "Within 1.5 eV of the Fermi level the density of states, per eV and atom and averaged over about 0.1 eV, is highest (0.96) at −1.15 eV. Within 1.5 eV of the Fermi level it is lowest (0.010) at +0.15 eV.", "The remaining notes are on the crystal's structure and ground state.", "Spin–orbit coupling takes the ground state's density of states at the Fermi level from 0.02 to 0.04 per eV per atom."]}, "run_times": {"this_property": ["Our DFT code, r²SCAN+rVV10 single point with density of states (8 atoms, 245 k-points, 2,560-point k-mesh for the density of states): 41 s on 16 vCPUs (AMD EPYC)."]}}